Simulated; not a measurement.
{"formula": "ScMgRhCu", "space_group": "F-43m", "property": "plasma frequency and Fermi velocity", "method": {"name": "r²SCAN", "program": "The DFT code and BoltzTraP2 26.3.1", "known_error": "In our tests on 28 metals, its plasma frequencies missed the measured ones by 13% in the median and were mostly too high, most of all in the magnets Fe and FeSn, at 1.7 and 2.6 times the measured."}, "notes": ["BoltzTraP2 interpolated the bands from 120 irreducible k-points. The sums over the Fermi surface are at 300 K, without spin–orbit coupling. The plasma frequency is Drude's, unscreened. All electrons are taken to have one mean free path λ, which isn't calculated. Correlations that make electrons heavier are left out."], "values": {"plasma_frequency_eV": 5.78, "rms_fermi_velocity_1e5_m_per_s": 5.44, "resistivity_times_mean_free_path_1e-16_ohm_m2": 8.94}, "structure": {"cell": {"a": 6.332}, "sites": [["Sc", "4a", 0, 0, 0], ["Mg", "4b", 0.5, 0.5, 0.5], ["Rh", "4c", 0.25, 0.25, 0.25], ["Cu", "4d", 0.75, 0.75, 0.75]], "relaxed_in": "r²SCAN", "starting_structure": "a calculated one from the Alexandria database"}, "ground_state": {"method": "r²SCAN", "program": "dft", "energy_above_hull_meV_per_atom": 98, "magnetic_order": "none"}, "notes_on_the_results": {"notes": ["On their own k-mesh, these sums have 0.68 states per eV and atom at the Fermi level."]}, "run_times": {"this_property": ["r²SCAN single point with band energies, 3 runs (4 atoms, 9×9×9 k-mesh): from 8 s (bands at 56 k-points) to 29 s (bands at 320 k-points) on 4 vCPUs (Intel Xeon), summing to 47 s.", "BoltzTraP2, band interpolation and Boltzmann transport, 2 runs (4 atoms, 3 bands): 8 s (120 irreducible k-points) and 9 s (56 irreducible k-points) on 4 vCPUs (AMD EPYC).", "Together these used 4.3 vCPU-minutes."]}}